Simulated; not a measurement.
{"formula": "Ba5Sb5As2", "space_group": "C2/m", "property": "vacancy", "of": {"defect": "As vacancy", "charge": 0}, "method": {"name": "r²SCAN+rVV10 supercell, relaxed in a fixed cell", "program": "dft", "known_error": "In 25 pure metals the vacancy's energy was 0.3 eV from the measured one on average and up to 1.1 eV off; no alloy or metallic compound was checked, and of magnetic compounds only two oxides, whose O vacancies were 0.3 and 0.9 eV too high."}, "notes": ["It is in a supercell of 48 atoms that repeats every 9.6 Å.", "Its cell was run without spin, so no moment was looked for.", "In the compound the chemical potential of As is at most its element's, and wherever it is lower, the vacancy costs less by as much.", "The values leave out spin–orbit coupling."], "caution": "Some of these results are doubtful; see the notes after them.", "values": {"formation_energy_with_its_atom_put_in_its_element_eV": 0.25, "the_same_with_no_atom_moved_eV": 0.55, "element_as": "grey As (space group R-3m)", "change_of_net_moment_muB": null}, "structure": {"cell": {"a": 17.149, "b": 4.798, "c": 12.806, "beta": 126.58}, "sites": [["Ba", "2a", 0, 0, 0], ["Ba", "4i", 0.308, 0, 0.4182], ["Ba", "4i", 0.3769, 0, 0.1861], ["Sb", "2c", 0, 0, 0.5], ["Sb", "4i", 0.0573, 0, 0.3142], ["Sb", "4i", 0.3005, 0, 0.8664], ["As", "4i", 0.3732, 0, 0.7275]], "relaxed_in": "r²SCAN+rVV10", "starting_structure": "a calculated one from the Alexandria database"}, "ground_state": {"method": "r²SCAN+rVV10", "program": "dft", "energy_above_hull_meV_per_atom": 113, "magnetic_order": "none"}, "notes_on_the_results": {"notes": ["The energy with no atom moved is rough, since it adds the gain by relaxing as found on the relaxation's coarser k-points.", "Relaxing moves the nearest atoms: 3 Sb by 0.02 to 0.18 Å inwards.", "The final run's finer k-points raised the vacancy's energy by 0.11 eV, which is included. A learned potential (PET-OMat) gave DFT its first guess, and found no other low minimum by pushing the atoms around this vacancy."]}, "run_times": {"this_property": ["The learned potential PET-OMat, relaxations of a supercell with a vacancy (47 atoms, 1 defect position): 18 s on 16 vCPUs (Intel Xeon).", "r²SCAN+rVV10 relaxation in a fixed cell, 2 runs (12 k-points): 91 s (47 atoms, 10 steps) and 2.3 min (48 atoms, 8 steps) on 16 vCPUs (Intel Xeon).", "r²SCAN+rVV10 single point, 4 runs: from 34 s (47 atoms, 12 k-points) to 3.8 min (48 atoms, 90 k-points) on 16 vCPUs (Intel Xeon), summing to 8.3 min.", "r²SCAN+rVV10 single point (12 atoms, 48 k-points): 16 s on 4 vCPUs (Intel Xeon).", "Together these used 3.3 vCPU-hours.", "Its runs, timed or not, include those on the perfect crystal, but not any shared ones behind its element's energy."]}}